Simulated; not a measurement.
{"formula": "ZnGeAsP", "space_group": "R3m", "property": "surface energy and work function", "of": {"face": "(0 0 0 1)", "terminations": ["Zn, with P at 0.50 Å beneath it as cut", "As, with Ge at 1.06 Å beneath it as cut"]}, "method": {"name": "r²SCAN on a slab", "program": "dft", "known_error": "In our r²SCAN tests, work functions were 0.2 eV too low on average and up to 0.7 (37 faces of 16 crystals), and five elements' mean surface energies within 21% of measurement; compounds' are untested."}, "notes": ["The surface stress is rough: in our test on one face of a metal, it went from 0.8 to 1.9 N/m with the mesh and the thickness.", "The cut breaks 7.5 Zn–As (2.57 Å) bonds per nm², for the two new faces together.", "The slab's two sides differ, so its energy and stress are their means, and any pair of numbers is in the order of the terminations.", "The slab is bare and stoichiometric. A learned potential (PET-OMat) chose its cut and starting positions, from which r²SCAN relaxed it, with its middle held. A reconstruction may have been missed, and no other thickness was tried."], "caution": "The crystal's structure or ground state is in some doubt; see the notes after the results.", "values": {"mean_surface_energy_J_per_m2": 0.4, "work_function_eV": [3.17, 5.42], "mean_tensile_surface_stress_averaged_over_directions_N_per_m": 0.3, "outer_atoms_move_out_from_slab_middle_A": [{"Zn": -0.27}, {"As": 0.06}]}, "structure": {"cell": {"a": 3.927, "c": 19.224}, "sites": [["Zn", "3a", 0, 0, 0], ["Ge", "3a", 0, 0, 0.4774], ["As", "3a", 0, 0, 0.8661], ["P", "3a", 0, 0, 0.3593]], "relaxed_in": "r²SCAN", "starting_structure": "a calculated one from the Alexandria database", "slab": {"atoms": 8, "thickness_A": 12.8, "surface_cell": {"a": 3.93, "b": 3.93, "gamma": 120.0}}}, "ground_state": {"method": "r²SCAN", "program": "dft", "energy_above_hull_meV_per_atom": 48, "magnetic_order": "none"}, "notes_on_the_results": {"notes": ["The remaining notes are on the crystal's structure and ground state.", "Another structure of this formula, one from the Materials Project in space group I2_12_12_1, lies 41 meV per atom below the crystal.", "The ground state's bands, in r²SCAN, touch or overlap only slightly, and that functional can close a real gap."]}, "run_times": {"this_property": ["The learned potential PET-OMat, first guess at the structure, which DFT may not use (4 atoms): 8 s on 4 vCPUs (AMD EPYC).", "The learned potential PET-OMat, screening and relaxations of candidate slabs, 3 runs (at most 112 atoms): from 53 s (1 face) to 2.4 min (12 faces) on 16 vCPUs (AMD EPYC), summing to 4.6 min.", "r²SCAN relaxation in a fixed cell (8 atoms, 100 k-points, cell with vacuum, 5 steps): 15 s on 4 vCPUs (AMD EPYC).", "r²SCAN relaxation in a fixed cell, 4 runs (cell with vacuum): from 36 s (20 atoms, 60 k-points, 5 steps) to 2.1 min (40 atoms, 30 k-points, 8 steps) on 16 vCPUs, summing to 6.8 min.", "r²SCAN single point, 3 runs: from 11 s (8 atoms, 196 k-points, cell with vacuum) to 57 s (4 atoms, 2,352 k-points) on 4 vCPUs (AMD EPYC), summing to 94 s.", "r²SCAN single point, 5 runs: from 33 s (8 atoms, 1,120 k-points) to 1.9 min (40 atoms, 56 k-points, cell with vacuum) on 16 vCPUs, summing to 5.9 min.", "Together these used 4.7 vCPU-hours.", "These runs were for 5 cuts of its faces together."]}}